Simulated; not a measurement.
{"formula": "Er(OH)3", "space_group": "P6_3/m", "property": "band gap under pressure", "method": {"name": "r²SCAN, from cells of slightly less and more volume with the shape and atoms relaxed, at 0 K", "program": "our DFT code", "known_error": "In our tests of r²SCAN on nine mostly stiff crystals without moments, the gap's dE/d ln V was on average 1.0 eV from the measured one and its dE/dP 7 meV per GPa, though a soft crystal's error per GPa can be many times that; none of those tests used our PAW files with 4f in the core."}, "notes": ["With 4f held in the core, the band edges are those of the other electrons, and the real crystal may have a 4f level between them.", "The remaining notes are on the crystal's structure and ground state.", "Er is calculated as trivalent, with its 4f electrons held in the core, so their moment and levels are left out. Its PAW file is pslibrary's, regenerated with an added f projector that was set by agreement with VASP.", "The gap in r²SCAN is usually too narrow, but the 4f levels that are left out, above all Pr's and Tb's, can really lie inside a wide gap, and make the real one narrower still."], "caution": "The crystal's structure or ground state is in some doubt; see the notes after the results.", "values": {"gap_slope_with_pressure_meV_per_GPa": 27.1, "gap_slope_with_log_volume_eV": -2.33, "least_direct_gap_slope_with_log_volume_eV": -2.33, "hydrostatic_bulk_modulus_GPa": 86.0}, "structure": {"cell": {"a": 6.216, "c": 3.474}, "sites": [["Er", "2c", "1/3", "2/3", 0.25], ["O", "6h", 0.3968, 0.0848, 0.25], ["H", "6h", 0.277, 0.1397, 0.25]], "relaxed_in": "r²SCAN", "starting_structure": "a measured one from the Crystallography Open Database"}, "ground_state": {"method": "r²SCAN", "program": "our DFT code", "energy_above_hull_meV_per_atom": 0, "band_gap_eV": 4.37, "magnetic_order_without_4f_moments": "none"}, "notes_on_the_results": {"notes": ["With 2% less and more volume (steps of 0.02 in ln V), and the shape and atoms relaxed, the pressure changes by +1.80 and −1.64 GPa, which is a bulk modulus of 86.0 GPa. Each 1% of volume changes a by 0.44% and c by 0.12%.", "The r²SCAN gap changes by +50 meV when squeezed and by −43 meV when stretched, so dE/d ln V is −2.33 eV and dE/dP is 27.1 meV per GPa.", "The gap stays direct, so the least direct gap has nearly the same slope.", "The remaining notes are on the crystal's structure and ground state.", "Learned potentials relaxed some other structures of this formula and put them higher, and DFT didn't calculate them, so one may still be lower."]}, "run_times": {"this_property": ["Our DFT code, r²SCAN relaxation in a fixed cell, 5 runs (14 atoms, 396 k-points): from 5 s (1 step) to 10 s (4 steps) on 16 vCPUs (AMD EPYC), summing to 39 s.", "Our DFT code, r²SCAN single point with band energies, 3 runs (14 atoms, 112 k-points, bands at 57 k-points): 8 to 9 s each on 4 vCPUs (AMD EPYC), summing to 25 s.", "Together these used 12 vCPU-minutes."]}}